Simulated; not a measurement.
{"formula": "WRh3", "space_group": "Pmmn", "property": "optical response and colour of a metal", "method": {"name": "r²SCAN", "program": "dft", "known_error": "In our tests on 21 metals, its reflectance near 633 nm missed the measured one by 4 percentage points in the median, but by 19 to 28 in copper, TiN and AuAl₂, and in an earlier test by 38 in VN."}, "notes": ["The spectrum is that of independent particles, without local fields or spin–orbit coupling. The free electrons' damping isn't calculated, but taken as 0.1 eV. The transitions between bands are smeared by 0.1 eV, and their lifetimes, which would smooth peaks and dips, are left out.", "A reflectance is a flat surface's at normal incidence, and the colour is that of its mirror reflection in daylight. They and ε are means over polarisations. The film is free-standing and has that mean ε, and the sunlight is AM1.5G. The sphere is far smaller than the wavelength, and a value for a range is a mean over photon energy. The dip is the lowest clear local minimum from 390 to 750 nm, and its place is only rough.", "The lowest plasmon is taken as the first energy at which ε₁ rises through zero with an ε₂ under 2, or under 5 if that zero is sharp. The strongest peak of energy loss can lie far higher. Over 8 eV ε₁ often grazes zero, so the plasmon can be many eV wide, and another zero could have counted. Its energy hasn't been tested against measurement."], "structure": {"origin_choice": 2, "cell": {"a": 4.32, "b": 5.474, "c": 4.761}, "sites": [["W", "2a", 0.25, 0.25, 0.1693], ["Rh", "2b", 0.25, 0.75, 0.163], ["Rh", "4e", 0.25, 0.004, 0.67]], "relaxed_in": "r²SCAN", "starting_structure": "a calculated one from the Alexandria database"}, "values": {"unscreened_plasma_energy_of_free_electrons_eV": 4.11, "least_unscreened_plasma_energy_over_polarisations_eV": 3.96, "polarisation_of_plasmon_and_onset": "none, as they are those of the mean ε", "lowest_plasmon_eV": 10.3, "interband_onset_eV": null, "reflectance_percent": {"450 nm": 67, "550 nm": 64, "633 nm": 61, "650 nm": 61}, "permittivity_at_633_nm": {"ε1": 14, "ε2": 41}, "dip_in_reflectance": {"wavelength_nm": 720, "reflectance_percent": 60}, "interband_ε2": {"0.5 eV": 90, "0.75 eV": 60, "1 eV": 46, "1.25 eV": 52, "1.5 eV": 43, "2 eV": 41, "3 eV": 34, "5 eV": 10}, "colour_CIELAB": {"L*": 84, "a*": -1, "b*": -3, "C*": 3}, "sunlight_absorbed_by_an_opaque_piece_percent": 35, "daylight_through_a_10_nm_film_percent": 8, "width_of_hyperbolic_range_eV": 0.0, "absorption_of_a_small_sphere_in_water_um2_per_um3": {"400 to 700 nm": 6.1, "700 to 1350 nm": 2.9}, "mean_interband_ε2_from_800_to_2500_nm": 54}, "ground_state": {"method": "r²SCAN", "program": "dft", "energy_above_hull_meV_per_atom": 12, "magnetic_order": "none"}, "notes_on_the_results": {"notes": ["The free electrons' plasma energy is 4.11 eV (4.0 along a, 4.4 along b and 4.0 along c). The mean ε₁ first rises through zero at 0.73 eV, but with an ε₂ of 64 that is too damped to count as a plasmon. The lowest zero that is sharp, or has little loss, is the plasmon at 10.30 eV.", "Up to 8 eV, the mean ε₂ of the transitions between bands has a local peak of 48 at 2.3 eV. It is already over 1 at 0.3 eV, the lowest energy that is looked at, so no onset is given. A clear window, in which it stays under 1 just above the plasmon, is looked for only where the plasmon lies under 5 eV.", "At 633 nm, depending on the polarisation, it reflects 63% along a, 60% along b and 61% along c, a contrast of 3 points.", "The absorption of a small sphere of it in water has no strong, clear peak between 0.5 and 5 eV, but rises to 39 μm² per μm³ by 5 eV. The sphere's plasmon needs ε₁ near −3.5 and a small ε₂.", "From 0.54 eV to 0.97 eV, ε₁ is negative for one polarisation and positive for another, and that is the widest of several such stretches. But to count as hyperbolic it has to be larger in size than ε₂ in both, and no such range is 0.05 eV wide. Within that stretch it comes nearest at 0.71 eV, where ε is 13 + 76i along a, −9.8 + 73i along b and −8.9 + 48i along c.", "The remaining notes are on the crystal's structure and ground state.", "The crystal lies 12 meV per atom above another structure of this formula, a measured one (COD 1523678) in space group P6_3/mmc."]}, "run_times": {"this_property": ["r²SCAN single point with independent-particle optics (8 atoms, 500 k-points, 142 bands, k·p interpolation between the k-points): 5.1 min on 4 vCPUs (Intel Xeon)."]}}